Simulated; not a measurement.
{"formula": "P2Te4O13", "space_group": "P2_1/c", "property": "band gap under pressure", "method": {"name": "r²SCAN+rVV10, from cells of slightly less and more volume with the shape and atoms relaxed, at 0 K", "program": "dft", "known_error": "In our tests of r²SCAN on nine mostly stiff crystals without moments, the gap's dE/d ln V was on average 1.0 eV from the measured one and its dE/dP 7 meV per GPa, though a soft crystal's error per GPa can be many times that."}, "notes": ["Its molecules, chains or layers are only weakly bound to one another, so the modulus, and any slope per GPa, is rough.", "The slopes leave out spin–orbit coupling, which can change them.", "The remaining notes are on the crystal's structure and ground state.", "The gap in r²SCAN+rVV10 is typically 20 to 30% too narrow, by our tests."], "structure": {"cell": {"a": 11.198, "b": 4.645, "c": 22.442, "beta": 117.17}, "sites": [["P", "4e", 0.1365, 0.2425, 0.4426], ["P", "4e", 0.3025, 0.2184, 0.1775], ["Te", "4e", 0.0091, 0.6916, 0.8106], ["Te", "4e", 0.1821, 0.737, 0.5598], ["Te", "4e", 0.3491, 0.7009, 0.925], ["Te", "4e", 0.4778, 0.1979, 0.8491], ["O", "4e", 0.0113, 0.0642, 0.3982], ["O", "4e", 0.0414, 0.6677, 0.2346], ["O", "4e", 0.1057, 0.1291, 0.9982], ["O", "4e", 0.1653, 0.0208, 0.9042], ["O", "4e", 0.182, 0.0141, 0.1292], ["O", "4e", 0.194, 0.5615, 0.8473], ["O", "4e", 0.2585, 0.0398, 0.4794], ["O", "4e", 0.2702, 0.1856, 0.7322], ["O", "4e", 0.3073, 0.0259, 0.6334], ["O", "4e", 0.3505, 0.5921, 0.5721], ["O", "4e", 0.4036, 0.6558, 0.3555], ["O", "4e", 0.4349, 0.0536, 0.203], ["O", "4e", 0.4353, 0.1551, 0.4246]], "relaxed_in": "r²SCAN+rVV10", "starting_structure": "a measured one from the Crystallography Open Database"}, "values": {"gap_slope_with_pressure_meV_per_GPa": 60.8, "gap_slope_with_log_volume_eV": -3.06, "least_direct_gap_slope_with_log_volume_eV": -3.06, "hydrostatic_bulk_modulus_GPa": 50.3}, "ground_state": {"method": "r²SCAN+rVV10", "program": "dft", "energy_above_hull_meV_per_atom": 0, "band_gap_eV": 3.67, "band_gap_with_spin_orbit_eV": 3.59, "magnetic_order": "none"}, "notes_on_the_results": {"notes": ["With 2% less and more volume (steps of 0.02 in ln V), and the shape and atoms relaxed, the pressure changes by +1.08 and −0.93 GPa, which is a bulk modulus of 50.3 GPa. Each 1% of volume changes a by 0.36%, b by 0.30% and c by 0.29%, and the angles too.", "The r²SCAN+rVV10 gap changes by +60 meV when squeezed and by −62 meV when stretched, so dE/d ln V is −3.06 eV and dE/dP is 60.8 meV per GPa.", "The gap stays direct, so the least direct gap has nearly the same slope."]}, "run_times": {"this_property": ["r²SCAN+rVV10 relaxation in a fixed cell, 7 runs (76 atoms, 42 k-points): from 76 s (1 step) to 3.0 min (9 steps) on 16 vCPUs, summing to 16 min.", "r²SCAN+rVV10 single point with band energies, 3 runs (76 atoms, 10 k-points, bands at 25 k-points): 29 to 41 s each on 16 vCPUs, summing to 99 s.", "Together these used 4.7 vCPU-hours."]}}